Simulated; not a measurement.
{"series": "A free film of polar orthorhombic (Pca2₁) Hf0.5Zr0.5O2 with (010) faces, 6 layers of cations thick, bare", "what_changes": "the strain", "about": "These values are gathered from the members' own records, and the series may have further members that aren't given here. A pair of members is compared in the methods that have both. The methods disagree on it if two put it in opposite orders, each by more than any stated margin, and it's otherwise too close to tell if one is within that margin. Signs are counted likewise. A percentage is null where the mean size is within the margin. Agreement between methods doesn't show that they're right.", "quantities": [{"quantity": "the mean surface energy of its two faces, in J/m²", "methods_and_checks": ["Single points, in VASP unless another code is named, on r²SCAN+rVV10 structures that the learned potential PET-MAD searched, at 0 K with static nuclei. One-shot HSE06 is HSE06's energy and levels on r²SCAN+rVV10's orbitals, without self-consistency. r²SCAN+rVV10's bare surface energies, as means over Wulff shapes, against 17 measured on oxides, nearly all by calorimetry on powders: 28% off on average (our mark is 25%), and 7 are too large in size; the changes between them are 79% off (mark 50%), and 37 of 49 go the right way. This missed our marks. The measurements disagree too: monoclinic ZrO2 has 3.45 J/m² by its heat of solution (Radha et al., 2009), and 1.93 by that of adsorbing water (Drazin and Castro, 2015). r²SCAN+rVV10's shifts of the outer atoms, against 18 from diffraction on TiO2, Al2O3, MgO and ZnO: 64% off on average (our mark is 40%), and 12 are too large in size; 16 of 18 have the right sign. This missed our marks. A search with twice the effort, from another seed, found a lower form, by over 0.02 J/m², in 0 of 40 bare films that keep their phase. The largest gain was 0.00 J/m², or 0% of their mean surface energy. The records give the forms so found, but a film with no such start may have missed as much."], "members": [{"member": "at -3% biaxial strain", "note": "A film that we count as having left this phase is 0.45 J/m² lower in r²SCAN+rVV10. Any faces with which it leaves its phase are passed over, so its faces needn't be those that it has at other thicknesses. It lies on another cut of the crystal than the one that breaks the fewest bonds, on which it ended higher or left its phase. Like films may lie on either cut, and a difference between them can be mainly due to that. Though it passes our marks, it may lie between the polar and antipolar phases, so its energy and stress aren't counted as its faces' own."}, {"member": "at -1.5% biaxial strain", "note": "A film that we count as having left this phase is 0.46 J/m² lower in r²SCAN+rVV10. Any faces with which it leaves its phase are passed over, so its faces needn't be those that it has at other thicknesses. It lies on another cut of the crystal than the one that breaks the fewest bonds, on which it ended higher or left its phase. Like films may lie on either cut, and a difference between them can be mainly due to that. Though it passes our marks, it may lie between the polar and antipolar phases, so its energy and stress aren't counted as its faces' own."}, {"member": "at its crystal's own lattice", "note": "A film that we count as having left this phase is 0.40 J/m² lower in r²SCAN+rVV10. Any faces with which it leaves its phase are passed over, so its faces needn't be those that it has at other thicknesses.", "r²SCAN+rVV10": 2.201, "r²SCAN": 1.961, "PBEsol": 1.805, "LDA": 2.024, "one-shot HSE06": 1.833, "HSE06": 1.829}, {"member": "at +1.5% biaxial strain", "note": "A film that we count as having left this phase is 0.29 J/m² lower in r²SCAN+rVV10. Any faces with which it leaves its phase are passed over, so its faces needn't be those that it has at other thicknesses.", "r²SCAN+rVV10": 2.114, "r²SCAN": 1.882, "PBEsol": 1.721, "LDA": 1.929, "one-shot HSE06": 1.757, "HSE06": 1.753, "PBEsol in Quantum ESPRESSO": 1.729}, {"member": "at +3% biaxial strain", "note": "A film that we count as having left this phase is 0.22 J/m² lower in r²SCAN+rVV10. Any faces with which it leaves its phase are passed over, so its faces needn't be those that it has at other thicknesses.", "r²SCAN+rVV10": 2.034, "r²SCAN": 1.811, "PBEsol": 1.644, "LDA": 1.842, "one-shot HSE06": 1.695, "HSE06": 1.691}, {"member": "with its lattice free", "note": "It isn't the lowest form, as even at the crystal's own lattice a film that we count as having left this phase lies 0.38 J/m² lower in r²SCAN+rVV10.", "r²SCAN+rVV10": 2.185, "r²SCAN": 1.94, "PBEsol": 1.79, "LDA": 2.02, "one-shot HSE06": 1.812, "HSE06": 1.808}], "agreement": {"margin": 0.02, "all methods": {"on_each_member's_sign": {"agree": 4, "disagree": 0}, "on_each_pair's_order": {"agree": 5, "disagree": 0, "too_close_to_tell": 1}}, "r²SCAN against r²SCAN+rVV10": {"on_each_member's_sign": {"agree": 4, "disagree": 0}, "on_each_pair's_order": {"agree": 5, "disagree": 0, "too_close_to_tell": 1}, "mean_difference": -0.235, "mean_absolute_difference_as_percent_of_the_mean_size": 11.0, "mean_absolute_difference_in_changes_between_members_as_percent_of_their_mean_size": 12.9}, "PBEsol against r²SCAN+rVV10": {"on_each_member's_sign": {"agree": 4, "disagree": 0}, "on_each_pair's_order": {"agree": 5, "disagree": 0, "too_close_to_tell": 1}, "mean_difference": -0.393, "mean_absolute_difference_as_percent_of_the_mean_size": 18.4, "mean_absolute_difference_in_changes_between_members_as_percent_of_their_mean_size": 3.5}, "LDA against r²SCAN+rVV10": {"on_each_member's_sign": {"agree": 4, "disagree": 0}, "on_each_pair's_order": {"agree": 5, "disagree": 0, "too_close_to_tell": 1}, "mean_difference": -0.18, "mean_absolute_difference_as_percent_of_the_mean_size": 8.4, "mean_absolute_difference_in_changes_between_members_as_percent_of_their_mean_size": 15.6}, "one-shot HSE06 against r²SCAN+rVV10": {"on_each_member's_sign": {"agree": 4, "disagree": 0}, "on_each_pair's_order": {"agree": 5, "disagree": 0, "too_close_to_tell": 1}, "mean_difference": -0.359, "mean_absolute_difference_as_percent_of_the_mean_size": 16.8, "mean_absolute_difference_in_changes_between_members_as_percent_of_their_mean_size": 19.8}, "HSE06 against r²SCAN+rVV10": {"on_each_member's_sign": {"agree": 4, "disagree": 0}, "on_each_pair's_order": {"agree": 5, "disagree": 0, "too_close_to_tell": 1}, "mean_difference": -0.363, "mean_absolute_difference_as_percent_of_the_mean_size": 17.0, "mean_absolute_difference_in_changes_between_members_as_percent_of_their_mean_size": 19.8}}}, {"quantity": "the film's energy over the compound's usual crystal, in meV per cation", "methods_and_checks": ["Single points, in VASP unless another code is named, on r²SCAN+rVV10 structures that the learned potential PET-MAD searched, at 0 K with static nuclei. One-shot HSE06 is HSE06's energy and levels on r²SCAN+rVV10's orbitals, without self-consistency. r²SCAN+rVV10's bare surface energies, as means over Wulff shapes, against 17 measured on oxides, nearly all by calorimetry on powders: 28% off on average (our mark is 25%), and 7 are too large in size; the changes between them are 79% off (mark 50%), and 37 of 49 go the right way. This missed our marks. The measurements disagree too: monoclinic ZrO2 has 3.45 J/m² by its heat of solution (Radha et al., 2009), and 1.93 by that of adsorbing water (Drazin and Castro, 2015). r²SCAN+rVV10's shifts of the outer atoms, against 18 from diffraction on TiO2, Al2O3, MgO and ZnO: 64% off on average (our mark is 40%), and 12 are too large in size; 16 of 18 have the right sign. This missed our marks. A search with twice the effort, from another seed, found a lower form, by over 0.02 J/m², in 0 of 40 bare films that keep their phase. The largest gain was 0.00 J/m², or 0% of their mean surface energy. The records give the forms so found, but a film with no such start may have missed as much."], "members": [{"member": "at -3% biaxial strain", "note": "A film that we count as having left this phase is 0.45 J/m² lower in r²SCAN+rVV10. Any faces with which it leaves its phase are passed over, so its faces needn't be those that it has at other thicknesses. It lies on another cut of the crystal than the one that breaks the fewest bonds, on which it ended higher or left its phase. Like films may lie on either cut, and a difference between them can be mainly due to that. Though it passes our marks, it may lie between the polar and antipolar phases, so its energy and stress aren't counted as its faces' own.", "r²SCAN+rVV10": 663.0, "r²SCAN": 613.1, "PBEsol": 579.9, "LDA": 623.0, "one-shot HSE06": 578.9, "HSE06": 578.4}, {"member": "at -1.5% biaxial strain", "note": "A film that we count as having left this phase is 0.46 J/m² lower in r²SCAN+rVV10. Any faces with which it leaves its phase are passed over, so its faces needn't be those that it has at other thicknesses. It lies on another cut of the crystal than the one that breaks the fewest bonds, on which it ended higher or left its phase. Like films may lie on either cut, and a difference between them can be mainly due to that. Though it passes our marks, it may lie between the polar and antipolar phases, so its energy and stress aren't counted as its faces' own.", "r²SCAN+rVV10": 646.2, "r²SCAN": 588.9, "PBEsol": 565.3, "LDA": 628.8, "one-shot HSE06": 559.1, "HSE06": 558.8}, {"member": "at its crystal's own lattice", "note": "A film that we count as having left this phase is 0.40 J/m² lower in r²SCAN+rVV10. Any faces with which it leaves its phase are passed over, so its faces needn't be those that it has at other thicknesses.", "r²SCAN+rVV10": 647.0, "r²SCAN": 596.6, "PBEsol": 553.9, "LDA": 602.7, "one-shot HSE06": 572.6, "HSE06": 571.8}, {"member": "at +1.5% biaxial strain", "note": "A film that we count as having left this phase is 0.29 J/m² lower in r²SCAN+rVV10. Any faces with which it leaves its phase are passed over, so its faces needn't be those that it has at other thicknesses.", "r²SCAN+rVV10": 659.2, "r²SCAN": 602.4, "PBEsol": 566.2, "LDA": 633.3, "one-shot HSE06": 584.5, "HSE06": 583.7}, {"member": "at +3% biaxial strain", "note": "A film that we count as having left this phase is 0.22 J/m² lower in r²SCAN+rVV10. Any faces with which it leaves its phase are passed over, so its faces needn't be those that it has at other thicknesses.", "r²SCAN+rVV10": 704.4, "r²SCAN": 641.5, "PBEsol": 609.9, "LDA": 695.5, "one-shot HSE06": 629.3, "HSE06": 628.5}, {"member": "with its lattice free", "note": "It isn't the lowest form, as even at the crystal's own lattice a film that we count as having left this phase lies 0.38 J/m² lower in r²SCAN+rVV10.", "r²SCAN+rVV10": 642.4, "r²SCAN": 590.6, "PBEsol": 549.8, "LDA": 601.3, "one-shot HSE06": 566.9, "HSE06": 566.1}], "agreement": {"margin": 3.0, "all methods": {"on_each_member's_sign": {"agree": 6, "disagree": 0}, "on_each_pair's_order": {"agree": 9, "disagree": 4, "too_close_to_tell": 2}}, "r²SCAN against r²SCAN+rVV10": {"on_each_member's_sign": {"agree": 6, "disagree": 0}, "on_each_pair's_order": {"agree": 13, "disagree": 0, "too_close_to_tell": 2}, "mean_difference": -54.9, "mean_absolute_difference_as_percent_of_the_mean_size": 8.3, "mean_absolute_difference_in_changes_between_members_as_percent_of_their_mean_size": 24.3}, "PBEsol against r²SCAN+rVV10": {"on_each_member's_sign": {"agree": 6, "disagree": 0}, "on_each_pair's_order": {"agree": 13, "disagree": 0, "too_close_to_tell": 2}, "mean_difference": -89.5, "mean_absolute_difference_as_percent_of_the_mean_size": 13.6, "mean_absolute_difference_in_changes_between_members_as_percent_of_their_mean_size": 26.4}, "LDA against r²SCAN+rVV10": {"on_each_member's_sign": {"agree": 6, "disagree": 0}, "on_each_pair's_order": {"agree": 11, "disagree": 2, "too_close_to_tell": 2}, "mean_difference": -29.6, "mean_absolute_difference_as_percent_of_the_mean_size": 4.5, "mean_absolute_difference_in_changes_between_members_as_percent_of_their_mean_size": 70.4}, "one-shot HSE06 against r²SCAN+rVV10": {"on_each_member's_sign": {"agree": 6, "disagree": 0}, "on_each_pair's_order": {"agree": 12, "disagree": 2, "too_close_to_tell": 1}, "mean_difference": -78.5, "mean_absolute_difference_as_percent_of_the_mean_size": 11.9, "mean_absolute_difference_in_changes_between_members_as_percent_of_their_mean_size": 24.7}, "HSE06 against r²SCAN+rVV10": {"on_each_member's_sign": {"agree": 6, "disagree": 0}, "on_each_pair's_order": {"agree": 12, "disagree": 2, "too_close_to_tell": 1}, "mean_difference": -79.2, "mean_absolute_difference_as_percent_of_the_mean_size": 12.0, "mean_absolute_difference_in_changes_between_members_as_percent_of_their_mean_size": 23.8}}}, {"quantity": "the film's gap, in eV", "methods_and_checks": ["Single points, in VASP unless another code is named, on r²SCAN+rVV10 structures that the learned potential PET-MAD searched, at 0 K with static nuclei. One-shot HSE06 is HSE06's energy and levels on r²SCAN+rVV10's orbitals, without self-consistency. The crystals' ionisation energies in HSE06, one-shot or self-consistent, against 9 from photoemission on oxides and GaN: 7% off on average (our mark is 10%), and 3 are too large in size; the changes between them are 71% off (mark 50%), and 24 of 27 go the right way. This missed our marks. A search with twice the effort, from another seed, found a lower form, by over 0.02 J/m², in 0 of 40 bare films that keep their phase. The largest gain was 0.00 J/m², or 0% of their mean surface energy. The records give the forms so found, but a film with no such start may have missed as much. One-shot gaps are wider than self-consistent ones by 10% in TiO2, 32% in CeO2, and within 5% of them in our other compounds that had both."], "members": [{"member": "at -3% biaxial strain", "note": "A film that we count as having left this phase is 0.45 J/m² lower in r²SCAN+rVV10. Any faces with which it leaves its phase are passed over, so its faces needn't be those that it has at other thicknesses. It lies on another cut of the crystal than the one that breaks the fewest bonds, on which it ended higher or left its phase. Like films may lie on either cut, and a difference between them can be mainly due to that. Though it passes our marks, it may lie between the polar and antipolar phases, so its energy and stress aren't counted as its faces' own.", "r²SCAN+rVV10": 4.14, "one-shot HSE06": 5.38, "HSE06": 5.26}, {"member": "at -1.5% biaxial strain", "note": "A film that we count as having left this phase is 0.46 J/m² lower in r²SCAN+rVV10. Any faces with which it leaves its phase are passed over, so its faces needn't be those that it has at other thicknesses. It lies on another cut of the crystal than the one that breaks the fewest bonds, on which it ended higher or left its phase. Like films may lie on either cut, and a difference between them can be mainly due to that. Though it passes our marks, it may lie between the polar and antipolar phases, so its energy and stress aren't counted as its faces' own.", "r²SCAN+rVV10": 4.01, "one-shot HSE06": 5.24, "HSE06": 5.12}, {"member": "at its crystal's own lattice", "note": "A film that we count as having left this phase is 0.40 J/m² lower in r²SCAN+rVV10. Any faces with which it leaves its phase are passed over, so its faces needn't be those that it has at other thicknesses.", "r²SCAN+rVV10": 4.19, "one-shot HSE06": 5.36, "HSE06": 5.25}, {"member": "at +1.5% biaxial strain", "note": "A film that we count as having left this phase is 0.29 J/m² lower in r²SCAN+rVV10. Any faces with which it leaves its phase are passed over, so its faces needn't be those that it has at other thicknesses.", "r²SCAN+rVV10": 4.08, "one-shot HSE06": 5.25, "HSE06": 5.14}, {"member": "at +3% biaxial strain", "note": "A film that we count as having left this phase is 0.22 J/m² lower in r²SCAN+rVV10. Any faces with which it leaves its phase are passed over, so its faces needn't be those that it has at other thicknesses.", "r²SCAN+rVV10": 3.98, "one-shot HSE06": 5.17, "HSE06": 5.06}, {"member": "with its lattice free", "note": "It isn't the lowest form, as even at the crystal's own lattice a film that we count as having left this phase lies 0.38 J/m² lower in r²SCAN+rVV10.", "r²SCAN+rVV10": 4.16, "one-shot HSE06": 5.33, "HSE06": 5.23}], "agreement": {"margin": 0.05, "all methods": {"on_each_member's_sign": {"agree": 6, "disagree": 0}, "on_each_pair's_order": {"agree": 10, "disagree": 0, "too_close_to_tell": 5}}, "one-shot HSE06 against r²SCAN+rVV10": {"on_each_member's_sign": {"agree": 6, "disagree": 0}, "on_each_pair's_order": {"agree": 10, "disagree": 0, "too_close_to_tell": 5}, "mean_difference": 1.2, "mean_absolute_difference_as_percent_of_the_mean_size": 29.2, "mean_absolute_difference_in_changes_between_members_as_percent_of_their_mean_size": 35.3}, "HSE06 against r²SCAN+rVV10": {"on_each_member's_sign": {"agree": 6, "disagree": 0}, "on_each_pair's_order": {"agree": 10, "disagree": 0, "too_close_to_tell": 5}, "mean_difference": 1.08, "mean_absolute_difference_as_percent_of_the_mean_size": 26.5, "mean_absolute_difference_in_changes_between_members_as_percent_of_their_mean_size": 29.5}}}, {"quantity": "the crystal's ionisation energy through the film's faces, as their mean, in eV", "methods_and_checks": ["Single points, in VASP unless another code is named, on r²SCAN+rVV10 structures that the learned potential PET-MAD searched, at 0 K with static nuclei. One-shot HSE06 is HSE06's energy and levels on r²SCAN+rVV10's orbitals, without self-consistency. The crystals' ionisation energies in HSE06, one-shot or self-consistent, against 9 from photoemission on oxides and GaN: 7% off on average (our mark is 10%), and 3 are too large in size; the changes between them are 71% off (mark 50%), and 24 of 27 go the right way. This missed our marks. A search with twice the effort, from another seed, found a lower form, by over 0.02 J/m², in 0 of 40 bare films that keep their phase. The largest gain was 0.00 J/m², or 0% of their mean surface energy. The records give the forms so found, but a film with no such start may have missed as much. One-shot gaps are wider than self-consistent ones by 10% in TiO2, 32% in CeO2, and within 5% of them in our other compounds that had both."], "members": [{"member": "at -3% biaxial strain", "note": "A film that we count as having left this phase is 0.45 J/m² lower in r²SCAN+rVV10. Any faces with which it leaves its phase are passed over, so its faces needn't be those that it has at other thicknesses. It lies on another cut of the crystal than the one that breaks the fewest bonds, on which it ended higher or left its phase. Like films may lie on either cut, and a difference between them can be mainly due to that. Though it passes our marks, it may lie between the polar and antipolar phases, so its energy and stress aren't counted as its faces' own."}, {"member": "at -1.5% biaxial strain", "note": "A film that we count as having left this phase is 0.46 J/m² lower in r²SCAN+rVV10. Any faces with which it leaves its phase are passed over, so its faces needn't be those that it has at other thicknesses. It lies on another cut of the crystal than the one that breaks the fewest bonds, on which it ended higher or left its phase. Like films may lie on either cut, and a difference between them can be mainly due to that. Though it passes our marks, it may lie between the polar and antipolar phases, so its energy and stress aren't counted as its faces' own."}, {"member": "at its crystal's own lattice", "note": "A film that we count as having left this phase is 0.40 J/m² lower in r²SCAN+rVV10. Any faces with which it leaves its phase are passed over, so its faces needn't be those that it has at other thicknesses.", "r²SCAN+rVV10": 7.72, "one-shot HSE06": 8.48, "HSE06": 8.47}, {"member": "at +1.5% biaxial strain", "note": "A film that we count as having left this phase is 0.29 J/m² lower in r²SCAN+rVV10. Any faces with which it leaves its phase are passed over, so its faces needn't be those that it has at other thicknesses.", "r²SCAN+rVV10": 7.83, "one-shot HSE06": 8.58, "HSE06": 8.58}, {"member": "at +3% biaxial strain", "note": "A film that we count as having left this phase is 0.22 J/m² lower in r²SCAN+rVV10. Any faces with which it leaves its phase are passed over, so its faces needn't be those that it has at other thicknesses.", "r²SCAN+rVV10": 7.93, "one-shot HSE06": 8.68, "HSE06": 8.69}, {"member": "with its lattice free", "note": "It isn't the lowest form, as even at the crystal's own lattice a film that we count as having left this phase lies 0.38 J/m² lower in r²SCAN+rVV10.", "r²SCAN+rVV10": 7.81, "one-shot HSE06": 8.57, "HSE06": 8.57}], "agreement": {"margin": 0.05, "all methods": {"on_each_member's_sign": {"agree": 4, "disagree": 0}, "on_each_pair's_order": {"agree": 5, "disagree": 0, "too_close_to_tell": 1}}, "one-shot HSE06 against r²SCAN+rVV10": {"on_each_member's_sign": {"agree": 4, "disagree": 0}, "on_each_pair's_order": {"agree": 5, "disagree": 0, "too_close_to_tell": 1}, "mean_difference": 0.755, "mean_absolute_difference_as_percent_of_the_mean_size": 9.7, "mean_absolute_difference_in_changes_between_members_as_percent_of_their_mean_size": 6.2}, "HSE06 against r²SCAN+rVV10": {"on_each_member's_sign": {"agree": 4, "disagree": 0}, "on_each_pair's_order": {"agree": 5, "disagree": 0, "too_close_to_tell": 1}, "mean_difference": 0.755, "mean_absolute_difference_as_percent_of_the_mean_size": 9.7, "mean_absolute_difference_in_changes_between_members_as_percent_of_their_mean_size": 6.2}}}, {"quantity": "the mean surface stress, in N/m", "methods_and_checks": ["Single points, in VASP unless another code is named, on r²SCAN+rVV10 structures that the learned potential PET-MAD searched, at 0 K with static nuclei. One-shot HSE06 is HSE06's energy and levels on r²SCAN+rVV10's orbitals, without self-consistency. It hasn't been checked against measurements. A search with twice the effort, from another seed, found a lower form, by over 0.02 J/m², in 0 of 40 bare films that keep their phase. The largest gain was 0.00 J/m², or 0% of their mean surface energy. The records give the forms so found, but a film with no such start may have missed as much."], "members": [{"member": "at -3% biaxial strain", "note": "A film that we count as having left this phase is 0.45 J/m² lower in r²SCAN+rVV10. Any faces with which it leaves its phase are passed over, so its faces needn't be those that it has at other thicknesses. It lies on another cut of the crystal than the one that breaks the fewest bonds, on which it ended higher or left its phase. Like films may lie on either cut, and a difference between them can be mainly due to that. Though it passes our marks, it may lie between the polar and antipolar phases, so its energy and stress aren't counted as its faces' own."}, {"member": "at -1.5% biaxial strain", "note": "A film that we count as having left this phase is 0.46 J/m² lower in r²SCAN+rVV10. Any faces with which it leaves its phase are passed over, so its faces needn't be those that it has at other thicknesses. It lies on another cut of the crystal than the one that breaks the fewest bonds, on which it ended higher or left its phase. Like films may lie on either cut, and a difference between them can be mainly due to that. Though it passes our marks, it may lie between the polar and antipolar phases, so its energy and stress aren't counted as its faces' own."}, {"member": "at its crystal's own lattice", "note": "A film that we count as having left this phase is 0.40 J/m² lower in r²SCAN+rVV10. Any faces with which it leaves its phase are passed over, so its faces needn't be those that it has at other thicknesses.", "r²SCAN+rVV10": -0.54}, {"member": "at +1.5% biaxial strain", "note": "A film that we count as having left this phase is 0.29 J/m² lower in r²SCAN+rVV10. Any faces with which it leaves its phase are passed over, so its faces needn't be those that it has at other thicknesses.", "r²SCAN+rVV10": -0.81}, {"member": "at +3% biaxial strain", "note": "A film that we count as having left this phase is 0.22 J/m² lower in r²SCAN+rVV10. Any faces with which it leaves its phase are passed over, so its faces needn't be those that it has at other thicknesses.", "r²SCAN+rVV10": -0.43}]}, {"quantity": "the polar shift in the film's middle, as a percentage of the crystal's", "methods_and_checks": ["Single points, in VASP unless another code is named, on r²SCAN+rVV10 structures that the learned potential PET-MAD searched, at 0 K with static nuclei. One-shot HSE06 is HSE06's energy and levels on r²SCAN+rVV10's orbitals, without self-consistency. It hasn't been checked against measurements. A search with twice the effort, from another seed, found a lower form, by over 0.02 J/m², in 0 of 40 bare films that keep their phase. The largest gain was 0.00 J/m², or 0% of their mean surface energy. The records give the forms so found, but a film with no such start may have missed as much."], "members": [{"member": "at its crystal's own lattice", "note": "A film that we count as having left this phase is 0.40 J/m² lower in r²SCAN+rVV10. Any faces with which it leaves its phase are passed over, so its faces needn't be those that it has at other thicknesses.", "r²SCAN+rVV10": 104.0}, {"member": "at +1.5% biaxial strain", "note": "A film that we count as having left this phase is 0.29 J/m² lower in r²SCAN+rVV10. Any faces with which it leaves its phase are passed over, so its faces needn't be those that it has at other thicknesses.", "r²SCAN+rVV10": 107.0}, {"member": "at +3% biaxial strain", "note": "A film that we count as having left this phase is 0.22 J/m² lower in r²SCAN+rVV10. Any faces with which it leaves its phase are passed over, so its faces needn't be those that it has at other thicknesses.", "r²SCAN+rVV10": 114.0}, {"member": "with its lattice free", "note": "It isn't the lowest form, as even at the crystal's own lattice a film that we count as having left this phase lies 0.38 J/m² lower in r²SCAN+rVV10.", "r²SCAN+rVV10": 102.0}]}]}